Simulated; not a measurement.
{"formula": "C4H12N4O7Zn", "space_group": "P-1", "property": "orbital make-up of the electronic states", "method": {"name": "r²SCAN+rVV10, with Löwdin's projections of the states", "program": "our DFT code", "known_error": "In our tests on 61 crystals, our DFT code and VASP agreed within 0.05 eV on a centre and 1 point on a share nine times in ten, but another choice of orbitals often changes a share by 10 to 60% of itself, and typically moves a centre by 0.1 eV, or by 0.3 for an early metal's d and 0.7 for a metal's p."}, "notes": ["Our DFT code projects the states on free atoms' orbitals, made orthogonal by Löwdin's method, and our own script averages over energy, so counts and shares are approximate.", "A shell's centre is the mean energy of the middle 80% of its filled states, over all its element's atoms, and its marks are the means around their 10% and 90% points. Its count includes its share of the bonds, so a formally empty shell has one too.", "What a shell has below the lowest energy that is counted, as in the 2s bands of N, O and F, is left out, so its count can be short.", "In our tests against measurement (in arXiv:1505.05245 and arXiv:2007.11150), r²SCAN put the d states of Zn and Cd 1.6 to 3.2 eV too high.", "Energies are from the valence-band top, and states are counted down to −12 eV, or −17 for Zn 3d. A shell may have gaps between its marks, so its centre is a mean and needn't be a level. Weight in a distant band can pull a mark far out, and the centre too.", "The shares of the highest filled and the lowest empty state are means over any states that are degenerate with them. Those within 0.3 eV can differ, since a flatter band nearby can outweigh that state.", "The rest of the states lies in shells that aren't named, such as most elements' outer s, or in no orbital, as between the atoms. Most metals' empty p shells aren't projected on, so their neighbours' counts and shares take in part of that weight.", "The remaining notes are on the crystal's structure and ground state.", "In a crystal of molecules, the gap in r²SCAN+rVV10 was typically 35 to 45% narrower than by G₀W₀ in our tests."], "structure": {"cell": {"a": 7.812, "b": 7.859, "c": 9.401, "alpha": 105.22, "beta": 101.84, "gamma": 115.42}, "sites": [["Zn", "2i", 0.0954, 0.2417, 0.3764], ["C", "2i", 0.0366, 0.3, 0.0623], ["C", "2i", 0.2577, 0.4243, 0.1687], ["C", "2i", 0.269, 0.9556, 0.9298], ["C", "2i", 0.3226, 0.0708, 0.8254], ["O", "2i", 0.0557, 0.8678, 0.8928], ["O", "2i", 0.1027, 0.4902, 0.6354], ["O", "2i", 0.1373, -0.0068, 0.3387], ["O", "2i", 0.2671, 0.3277, 0.6138], ["O", "2i", 0.2977, 0.5076, 0.8473], ["O", "2i", 0.3387, 0.8727, 0.3274], ["O", "2i", 0.4437, 0.1855, 0.3472], ["N", "2i", 0.201, 0.9281, 0.6573], ["N", "2i", 0.2222, 0.4452, 0.7026], ["N", "2i", 0.2725, 0.4833, 0.3358], ["N", "2i", 0.3107, 0.0177, 0.338], ["H", "2i", 0.0202, 0.2441, 0.9379], ["H", "2i", 0.0368, 0.6085, 0.9197], ["H", "2i", 0.2143, 1.0113, 0.5893], ["H", "2i", 0.2289, 0.5893, 0.3609], ["H", "2i", 0.2607, 0.8386, 0.6232], ["H", "2i", 0.2877, 0.1934, 0.8502], ["H", "2i", 0.3041, 0.8324, 0.9056], ["H", "2i", 0.3377, 0.5587, 0.1437], ["H", "2i", 0.3304, 0.3334, 0.1494], ["H", "2i", 0.3526, 0.0595, 0.0551], ["H", "2i", 0.4213, 0.5564, 0.407], ["H", "2i", 0.4849, 0.1397, 0.8471]], "relaxed_in": "r²SCAN+rVV10", "starting_structure": "a measured one from the Crystallography Open Database"}, "values": {"filled_shells": {"Zn 3d": {"electrons_per_atom": 10.0, "centre_eV": -4.38, "lower_mark_eV": -5.4, "upper_mark_eV": -2.7}, "C 2p": {"electrons_per_atom": 2.8, "centre_eV": -4.81, "lower_mark_eV": -8.1, "upper_mark_eV": -2.1}, "O 2p": {"electrons_per_atom": 4.5, "centre_eV": -3.31, "lower_mark_eV": -8.4, "upper_mark_eV": -0.5}, "N 2p": {"electrons_per_atom": 3.0, "centre_eV": -6.03, "lower_mark_eV": -8.4, "upper_mark_eV": -1.5}, "H 1s": {"electrons_per_atom": 0.6, "centre_eV": -5.16, "lower_mark_eV": -9.5, "upper_mark_eV": -1.7}}, "shares_within_0.3_eV_of_the_valence_band_top_percent": {"O 2p": 82, "Zn 3d": 5, "N 2p": 5, "H 1s": 4, "C 2p": 2, "the rest": 1}, "shares_within_0.3_eV_of_the_conduction_band_bottom_percent": {"O 2p": 55, "N 2p": 38, "H 1s": 2, "C 2p": 1, "the rest": 4}, "shares_of_the_highest_filled_state_percent": {"O 2p": 77, "H 1s": 7, "Zn 3d": 5, "N 2p": 5, "C 2p": 4, "the rest": 1}, "shares_of_the_lowest_empty_state_percent": {"O 2p": 54, "N 2p": 38, "H 1s": 2, "the rest": 5}}, "ground_state": {"method": "r²SCAN+rVV10", "program": "our DFT code", "energy_above_hull_meV_per_atom": 434, "magnetic_order": "none"}, "notes_on_the_results": {"notes": ["The remaining notes are on the crystal's structure and ground state.", "Its volume ends 7% smaller than in the measured structure from which it began. The calculation leaves out thermal and zero-point expansion."]}, "run_times": {"this_property": ["Our DFT code, r²SCAN+rVV10 single point with density of states (56 atoms, 48 k-points, 567-point k-mesh for the density of states): 1.9 min on 16 vCPUs (AMD EPYC)."]}}